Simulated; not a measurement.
{"formula": "Rb2SnI2Br4", "space_group": "I4/mmm", "property": "relaxed structure and formation energy", "method": {"name": "r²SCAN+rVV10", "program": "dft"}, "notes": ["A learned potential took the relaxation's first steps, and DFT finished it. No distortion of lower symmetry was looked for, except any that an order of spins or orbitals brings, so the crystal may be unstable against one.", "The values with spin–orbit coupling rest on a further run, with no atom moved. All the others leave it out.", "The hull is built from a list of measured and predicted phases of these elements, in the same method. Most of those were relaxed by a learned potential and then loosely by DFT, which in a few left the potential's cell as it was.", "The formation energy is relative to bcc Rb, grey Sn, solid I₂ and solid Br₂.", "Our list of phases has no other structure of this formula, so none was compared.", "With spin–orbit coupling a gap in r²SCAN+rVV10 is usually too narrow, so it needn't be nearer the real one than the gap without."], "caution": "Some of these results are doubtful; see the notes after them.", "structure": {"cell": {"a": 7.676, "c": 11.062}, "sites": [["Rb", "4d", 0, 0.5, 0.25], ["Sn", "2a", 0, 0, 0], ["I", "4e", 0, 0, 0.2562], ["Br", "8h", 0.2422, 0.2422, 0]], "relaxed_in": "r²SCAN+rVV10", "before_relaxation": {"source": "a calculated one from the Alexandria database", "space_group": "I4/mmm", "cell": {"a": 8.011, "c": 11.264}, "sites": [["Rb", "4d", 0, 0.5, 0.25], ["Sn", "2a", 0, 0, 0], ["I", "4e", 0, 0, 0.2549], ["Br", "8h", 0.2353, 0.2353, 0]]}}, "values": {"formation_energy_eV_per_atom": -1.259, "energy_above_hull_meV_per_atom": 13, "cohesive_energy_eV_per_atom": 2.81, "band_gap_eV": 0.93, "gap_is_direct": true, "least_direct_gap_eV": 0.93, "density_g_per_cm3": 4.4, "volume_Å3_per_atom": 36.21, "magnetic_order": "none", "formation_energy_with_spin_orbit_eV_per_atom": -1.253, "band_gap_with_spin_orbit_eV": 0.77, "least_direct_gap_with_spin_orbit_eV": 0.77, "dimensions_of_bonding": 3, "is_polar": false, "nearest_neighbours_Å": {"Sn–Br": 2.63, "Sn–I": 2.83, "Rb–I": 3.84}, "neighbours": {"Rb": "4 I at 3.84 Å and 8 Br at 3.88 Å [RbI₄Br₈ cuboctahedron]", "Sn": "4 Br at 2.63 Å and 2 I at 2.83 Å [SnBr₄I₂ octahedron]", "I": "1 Sn at 2.83 Å and 4 Rb at 3.84 Å", "Br": "1 Sn at 2.63 Å and 4 Rb at 3.88 Å"}, "lowest_mixture_of_other_formulas": [{"formula": "Rb2SnBr6", "space_group": "Fm-3m", "share_of_atoms": 0.667, "formation_energy_eV_per_atom": -1.399, "structure_is_from": "the Materials Project"}, {"formula": "Rb2SnI6", "space_group": "P2_1/c", "share_of_atoms": 0.333, "formation_energy_eV_per_atom": -1.016, "structure_is_from": "Alexandria"}], "energy_above_that_mixture_meV_per_atom": 13}, "notes_on_the_results": {"notes": ["No moments survive from a start with parallel spins.", "The band gap is direct, at Γ.", "At its size, the gap in r²SCAN+rVV10 is typically 20 to 40% too narrow, by our tests, and can be under half the real one."], "on_the_method": {"known_error": "On compounds with a large volume per atom in our tests, it missed measured formation enthalpies by 0.06 eV per atom and volumes by 1.7% on average. Its competing phases and elements may have used any of our builds. Put on one zero, their energies agreed within 0.13 meV per atom in nine of ten, but about one magnetic run in fifty ended in another state."}}, "run_times": {"relaxation_and_ground_state": ["The learned potential PET-MAD, first guess at the structure, which DFT may not use (9 atoms): 8 s on 4 vCPUs (Intel Xeon).", "r²SCAN+rVV10 single point, 2 runs (9 atoms): 14 s (75 k-points) and 15 s (3×3×3 k-mesh, spin-polarised) on 4 vCPUs (Intel Xeon).", "r²SCAN+rVV10 relaxation, 2 runs (9 atoms): 9 s (5×5×5 k-mesh, 2 steps) and 11 s (75 k-points, 7 steps) on 16 vCPUs (Intel Xeon).", "r²SCAN+rVV10 single point with band energies (9 atoms, 75 k-points, bands at 59 k-points): 10 s on 16 vCPUs (Intel Xeon).", "r²SCAN+rVV10 single point with band energies (9 atoms, 75 k-points, bands at 3 k-points): 14 s on 4 vCPUs (Intel Xeon).", "r²SCAN+rVV10+SOC single point with band energies, 2 runs (9 atoms, 75 k-points): 12 s (bands at 7 k-points) and 13 s (with a search for the band edges over many further k-points) on 16 vCPUs (Intel Xeon).", "Together these used 18 vCPU-minutes."]}}